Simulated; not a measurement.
{"formula": "Pb4TiO6", "space_group": "Cc", "property": "effective masses", "method": {"name": "r²SCAN without spin–orbit coupling or phonons, as the bare bands' conductivity masses, averaged over each edge's carriers at 300 K", "program": "The DFT code and BoltzTraP2 26.3.1", "known_error": "Without spin–orbit coupling, masses in compounds of Tl, Pb, Bi, Po or At can be far off, and in our tests on two lead chalcogenides were about four times the measured ones or more."}, "notes": ["A carrier's mass is the harmonic mean over directions.", "The distance to the next band is the least at one k-point, among the states within 0.1 eV of the edge.", "Spin–orbit coupling on its heavy atoms can change the masses markedly.", "Coordinates of k are in the reciprocal axes of the conventional cell.", "The remaining notes are on the crystal's structure and ground state.", "The gap in r²SCAN is typically 20 to 30% too narrow, by our tests.", "With spin–orbit coupling a gap in r²SCAN is usually too narrow, so it needn't be nearer the real one than the gap without."], "structure": {"cell": {"a": 10.352, "b": 6.682, "c": 12.624, "beta": 106.59}, "sites": [["Pb", "4a", 0, 0.1479, 0], ["Pb", "4a", 0.0874, 0.3213, 0.3083], ["Pb", "4a", 0.2332, 0.2401, 0.6434], ["Pb", "4a", 0.3548, 0.1633, 0.9696], ["Ti", "4a", 0.3621, 0.2651, 0.2277], ["O", "4a", 0.0042, 0.3694, 0.8143], ["O", "4a", 0.073, 0.2791, 0.4838], ["O", "4a", 0.2187, 0.1066, 0.1679], ["O", "4a", 0.3084, 0.4192, 0.329], ["O", "4a", 0.3952, 0.4001, 0.1093], ["O", "4a", 0.3936, 0.1208, 0.5697]], "relaxed_in": "r²SCAN", "starting_structure": "a calculated one from the Alexandria database"}, "values": {"electron_mass_mₑ": 1.1, "electron_masses_by_direction_mₑ": {"at 19° from the normal to the ab plane": 0.7, "at 19° from a": 1.2, "along b": 2.3}, "electron_density_of_states_mass_mₑ": 2.9, "effective_density_of_conduction_states_at_300_K_per_cm3": 1.3e+20, "conduction_bottom_at": "near k = (0.67, 0.38, −0.54)", "distance_to_the_next_conduction_band_eV": 0.3, "hole_mass_mₑ": 2.6, "hole_masses_by_direction_mₑ": {"at 5° from [101]": 1.5, "along b": 3.4, "at 17° from [10−1]": 5.3}, "hole_density_of_states_mass_mₑ": 4.4, "effective_density_of_valence_states_at_300_K_per_cm3": 2.3e+20, "valence_top_at": "near k = (0, 0.37, 0)", "distance_to_the_next_valence_band_eV": 0.15}, "ground_state": {"method": "r²SCAN", "program": "dft", "energy_above_hull_meV_per_atom": 101, "magnetic_order": "none"}, "run_times": {"this_property": ["r²SCAN single point with band energies, 6 runs (22 atoms, 24 k-points): from 18 s (bands at 43 k-points) to 2.4 min (bands at 320 k-points) on 16 vCPUs (AMD EPYC), summing to 7.1 min.", "r²SCAN single point with band energies (22 atoms, 24 k-points, bands at 2 k-points): 18 s on 4 vCPUs (AMD EPYC).", "BoltzTraP2, band interpolation and Boltzmann transport (22 atoms, 6 bands, 608 irreducible k-points): 27 s on 4 vCPUs (AMD EPYC).", "Together these used 2.0 vCPU-hours."]}}